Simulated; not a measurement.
{"formula": "Mg14NiMnO16", "space_group": "Pmmm", "property": "infrared spectrum", "method": {"name": "r²SCAN+U (U = 2.4 eV on Ni and 1.7 eV on Mn), from the harmonic vibrations at Γ and the Born charges, with those charges from Berry phases, and with the electronic permittivity in HSE06", "program": "dft", "known_error": "In our tests of r²SCAN on 200 measured infrared and Raman lines of 41 crystals, half of the frequencies were within 1.6% and nine in ten within 7%, soft ones worst, but no intensity was compared with a measurement; none of those tests was on a magnet."}, "notes": ["In our tests HSE06's electronic permittivity was 5% below the measured one in MnO, and 7 to 25% below PBEsol+U's in four oxides.", "By symmetry, the optical modes are 12Ag + 6B1g + 6B2g + 12B3g, seen in Raman spectra alone; 19B1u + 19B2u + 17B3u, seen in infrared spectra alone; and 2Au, seen in neither.", "Only a few kinds of bond are examined in naming a mode's motion, so it may also stretch others.", "The lines are at their harmonic, transverse frequencies. Stability away from Γ wasn't calculated. Intensities are areas, averaged over directions and for a mole of the formula as it's written. A relative one has the largest as 100, and is null where symmetry forbids the line. Brackets give the direction of the field that is absorbed. Only the main shares of the kinetic energy are given.", "The remaining notes are on the crystal's structure and ground state.", "In our tests on oxides, the gap in r²SCAN with a U missed measured ones by 0.5 eV on average, and was about as often too wide as too narrow.", "r²SCAN+U can choose the wrong magnetic order, or give one to a crystal that really has none."], "caution": "Some of these results are doubtful; see the notes after them.", "structure": {"cell": {"a": 4.22, "b": 8.442, "c": 8.441}, "sites": [["Mg", "1a", 0, 0, 0], ["Mg", "1e", 0, 0.5, 0], ["Mg", "2o", 0.5, 0.2495, 0], ["Mg", "2p", 0.5, 0.2467, 0.5], ["Mg", "2s", 0.5, 0, 0.2511], ["Mg", "2t", 0.5, 0.5, 0.2481], ["Mg", "4u", 0, 0.2483, 0.2497], ["Ni", "1c", 0, 0, 0.5], ["Mn", "1g", 0, 0.5, 0.5], ["O", "1b", 0.5, 0, 0], ["O", "1d", 0.5, 0, 0.5], ["O", "1f", 0.5, 0.5, 0], ["O", "1h", 0.5, 0.5, 0.5], ["O", "2m", 0, 0.2488, 0], ["O", "2n", 0, 0.2444, 0.5], ["O", "2q", 0, 0, 0.248], ["O", "2r", 0, 0.5, 0.2431], ["O", "4v", 0.5, 0.25, 0.2508]], "relaxed_in": "r²SCAN+U (U = 2.4 eV on Ni and 1.7 eV on Mn)", "starting_structure": "a calculated one from the Materials Project"}, "values": {"infrared_active_lines": 55, "strongest_line_cm-1": 388, "its_intensity_km_per_mol": 5942, "total_intensity_km_per_mol": 19172, "highest_polar_longitudinal_frequency_cm-1": 709, "lines": [{"frequency_cm-1": 176, "symmetry": "B3u (∥ a)", "relative_intensity": 0, "raman_active": false, "kinetic_energy": "Mn 54%, Mg 18%, O 16%"}, {"frequency_cm-1": 176, "symmetry": "B1u (∥ c)", "relative_intensity": 0, "raman_active": false, "kinetic_energy": "Mn 37%, Ni 34%, Mg 17%"}, {"frequency_cm-1": 182, "symmetry": "B2u (∥ b)", "relative_intensity": 0, "raman_active": false, "kinetic_energy": "Mn 37%, Mg 29%, O 17%"}, {"frequency_cm-1": 185, "symmetry": "B3u (∥ a)", "relative_intensity": 0, "raman_active": false, "kinetic_energy": "Ni 49%, Mg 27%, O 18%"}, {"frequency_cm-1": 213, "symmetry": "B3g", "relative_intensity": null, "raman_active": true, "kinetic_energy": "Mg 73%, O 27%"}, {"frequency_cm-1": 213, "symmetry": "B1g", "relative_intensity": null, "raman_active": true, "kinetic_energy": "Mg 72%, O 28%"}, {"frequency_cm-1": 214, "symmetry": "B2g", "relative_intensity": null, "raman_active": true, "kinetic_energy": "Mg 72%, O 28%"}, {"frequency_cm-1": 214, "symmetry": "B3g", "relative_intensity": null, "raman_active": true, "kinetic_energy": "Mg 71%, O 29%"}, {"frequency_cm-1": 225, "symmetry": "B1u (∥ c)", "relative_intensity": 0, "raman_active": false, "kinetic_energy": "Ni 40%, Mn 32%, Mg 18%"}, {"frequency_cm-1": 227, "symmetry": "B2u (∥ b)", "relative_intensity": 0, "raman_active": false, "kinetic_energy": "Ni 38%, Mn 32%, Mg 26%"}, {"frequency_cm-1": 246, "symmetry": "B1u (∥ c)", "relative_intensity": 0, "raman_active": false, "kinetic_energy": "Mg 73%, O 16%"}, {"frequency_cm-1": 260, "symmetry": "B3g", "relative_intensity": null, "raman_active": true, "kinetic_energy": "Mg 91%"}, {"frequency_cm-1": 261, "symmetry": "Ag", "relative_intensity": null, "raman_active": true, "kinetic_energy": "Mg 95%"}, {"frequency_cm-1": 263, "symmetry": "B3u (∥ a)", "relative_intensity": 0, "raman_active": false, "kinetic_energy": "Mg 68%, O 18%"}, {"frequency_cm-1": 263, "symmetry": "B2u (∥ b)", "relative_intensity": 0, "raman_active": false, "kinetic_energy": "Mg 67%, O 18%"}, {"frequency_cm-1": 264, "symmetry": "B3u (∥ a)", "relative_intensity": 0, "raman_active": false, "kinetic_energy": "Mg 62%, O 17%"}, {"frequency_cm-1": 286, "symmetry": "B2u (∥ b)", "relative_intensity": 0, "raman_active": false, "kinetic_energy": "Mg 84%, O 15%"}, {"frequency_cm-1": 286, "symmetry": "B1u (∥ c)", "relative_intensity": 0, "raman_active": false, "kinetic_energy": "Mg 84%, O 16%"}, {"frequency_cm-1": 286, "symmetry": "B3u (∥ a)", "relative_intensity": 0, "raman_active": false, "kinetic_energy": "Mg 84%, O 16%"}, {"frequency_cm-1": 293, "symmetry": "B2u (∥ b)", "relative_intensity": 0, "raman_active": false, "kinetic_energy": "Mg 65%, O 16%"}, {"frequency_cm-1": 314, "symmetry": "B1u (∥ c)", "relative_intensity": 1, "raman_active": false, "kinetic_energy": "Mg 66%, O 29%"}, {"frequency_cm-1": 315, "symmetry": "B1g", "relative_intensity": null, "raman_active": true, "kinetic_energy": "Mg 89%"}, {"frequency_cm-1": 315, "symmetry": "B2g", "relative_intensity": null, "raman_active": true, "kinetic_energy": "Mg 89%"}, {"frequency_cm-1": 322, "symmetry": "Au", "relative_intensity": null, "raman_active": false, "kinetic_energy": "Mg 92%"}, {"frequency_cm-1": 322, "symmetry": "Ag", "relative_intensity": null, "raman_active": true, "kinetic_energy": "Mg 72%, O 28%"}, {"frequency_cm-1": 323, "symmetry": "Ag", "relative_intensity": null, "raman_active": true, "kinetic_energy": "Mg 72%, O 28%"}, {"frequency_cm-1": 325, "symmetry": "B2u (∥ b)", "relative_intensity": 4, "raman_active": false, "kinetic_energy": "Mg 72%, O 27%"}, {"frequency_cm-1": 328, "symmetry": "B1u (∥ c)", "relative_intensity": 2, "raman_active": false, "kinetic_energy": "Mg 59%, O 34%"}, {"frequency_cm-1": 332, "symmetry": "B1u (∥ c)", "relative_intensity": 0, "raman_active": false, "kinetic_energy": "Mg 81%"}, {"frequency_cm-1": 339, "symmetry": "Ag", "relative_intensity": null, "raman_active": true, "kinetic_energy": "Mg 98%"}, {"frequency_cm-1": 340, "symmetry": "Ag", "relative_intensity": null, "raman_active": true, "kinetic_energy": "Mg 99%"}, {"frequency_cm-1": 347, "symmetry": "B3u (∥ a)", "relative_intensity": 1, "raman_active": false, "kinetic_energy": "Mg 84%"}, {"frequency_cm-1": 348, "symmetry": "B2u (∥ b)", "relative_intensity": 1, "raman_active": false, "kinetic_energy": "Mg 86%"}, {"frequency_cm-1": 354, "symmetry": "B2u (∥ b)", "relative_intensity": 4, "raman_active": false, "kinetic_energy": "O 79%, Mg 20%", "motion": "stretches Mg–O"}, {"frequency_cm-1": 359, "symmetry": "B3g", "relative_intensity": null, "raman_active": true, "kinetic_energy": "O 77%, Mg 23%", "motion": "stretches Mg–O"}, {"frequency_cm-1": 359, "symmetry": "B3u (∥ a)", "relative_intensity": 0, "raman_active": false, "kinetic_energy": "Mg 95%"}, {"frequency_cm-1": 363, "symmetry": "B1u (∥ c)", "relative_intensity": 8, "raman_active": false, "kinetic_energy": "O 64%, Mg 35%", "motion": "stretches Mg–O"}, {"frequency_cm-1": 372, "symmetry": "B3g", "relative_intensity": null, "raman_active": true, "kinetic_energy": "Mg 97%"}, {"frequency_cm-1": 373, "symmetry": "B2g", "relative_intensity": null, "raman_active": true, "kinetic_energy": "Mg 99%"}, {"frequency_cm-1": 373, "symmetry": "B1g", "relative_intensity": null, "raman_active": true, "kinetic_energy": "Mg 99%"}, {"frequency_cm-1": 374, "symmetry": "B3g", "relative_intensity": null, "raman_active": true, "kinetic_energy": "Mg 86%"}, {"frequency_cm-1": 382, "symmetry": "Ag", "relative_intensity": null, "raman_active": true, "kinetic_energy": "O 94%"}, {"frequency_cm-1": 388, "symmetry": "B3u (∥ a)", "relative_intensity": 100, "raman_active": false, "kinetic_energy": "O 59%, Mg 40%", "motion": "stretches Mg–O"}, {"frequency_cm-1": 389, "symmetry": "B2u (∥ b)", "relative_intensity": 74, "raman_active": false, "kinetic_energy": "O 52%, Mg 46%", "motion": "stretches Mg–O"}, {"frequency_cm-1": 391, "symmetry": "B2u (∥ b)", "relative_intensity": 15, "raman_active": false, "kinetic_energy": "Mg 63%, O 34%", "motion": "stretches Mg–O"}, {"frequency_cm-1": 395, "symmetry": "B1u (∥ c)", "relative_intensity": 85, "raman_active": false, "kinetic_energy": "O 62%, Mg 37%", "motion": "stretches Mg–O"}, {"frequency_cm-1": 399, "symmetry": "B3g", "relative_intensity": null, "raman_active": true, "kinetic_energy": "O 52%, Mg 48%", "motion": "stretches Mg–O"}, {"frequency_cm-1": 400, "symmetry": "B1u (∥ c)", "relative_intensity": 0, "raman_active": false, "kinetic_energy": "Mg 64%, O 33%"}, {"frequency_cm-1": 406, "symmetry": "B3u (∥ a)", "relative_intensity": 0, "raman_active": false, "kinetic_energy": "O 60%, Mg 37%", "motion": "stretches Mg–O"}, {"frequency_cm-1": 410, "symmetry": "B2u (∥ b)", "relative_intensity": 0, "raman_active": false, "kinetic_energy": "O 53%, Mg 45%", "motion": "stretches Mg–O"}, {"frequency_cm-1": 410, "symmetry": "B2g", "relative_intensity": null, "raman_active": true, "kinetic_energy": "O 72%, Mg 28%", "motion": "stretches Mg–O"}, {"frequency_cm-1": 410, "symmetry": "B1g", "relative_intensity": null, "raman_active": true, "kinetic_energy": "O 72%, Mg 28%", "motion": "stretches Mg–O"}, {"frequency_cm-1": 411, "symmetry": "B1u (∥ c)", "relative_intensity": 2, "raman_active": false, "kinetic_energy": "Mg 70%, O 30%", "motion": "stretches Mg–O"}, {"frequency_cm-1": 413, "symmetry": "B3u (∥ a)", "relative_intensity": 2, "raman_active": false, "kinetic_energy": "Mg 76%, O 23%", "motion": "stretches Mg–O"}, {"frequency_cm-1": 413, "symmetry": "B2u (∥ b)", "relative_intensity": 3, "raman_active": false, "kinetic_energy": "Mg 62%, O 37%", "motion": "stretches Mg–O"}, {"frequency_cm-1": 414, "symmetry": "B3g", "relative_intensity": null, "raman_active": true, "kinetic_energy": "O 74%, Mg 26%", "motion": "stretches Mg–O"}, {"frequency_cm-1": 415, "symmetry": "Ag", "relative_intensity": null, "raman_active": true, "kinetic_energy": "Mg 75%, O 25%"}, {"frequency_cm-1": 416, "symmetry": "B3g", "relative_intensity": null, "raman_active": true, "kinetic_energy": "Mg 51%, O 49%", "motion": "stretches Mg–O"}, {"frequency_cm-1": 416, "symmetry": "B1u (∥ c)", "relative_intensity": 0, "raman_active": false, "kinetic_energy": "Mg 53%, O 47%", "motion": "stretches Mg–O"}, {"frequency_cm-1": 418, "symmetry": "B3u (∥ a)", "relative_intensity": 0, "raman_active": false, "kinetic_energy": "O 70%, Mg 30%", "motion": "stretches Mg–O"}, {"frequency_cm-1": 424, "symmetry": "B2u (∥ b)", "relative_intensity": 1, "raman_active": false, "kinetic_energy": "O 76%, Mg 23%", "motion": "stretches Mg–O"}, {"frequency_cm-1": 436, "symmetry": "B1u (∥ c)", "relative_intensity": 0, "raman_active": false, "kinetic_energy": "O 83%, Mg 17%", "motion": "stretches Mg–O"}, {"frequency_cm-1": 436, "symmetry": "B3u (∥ a)", "relative_intensity": 0, "raman_active": false, "kinetic_energy": "O 86%", "motion": "stretches Mg–O"}, {"frequency_cm-1": 438, "symmetry": "B3u (∥ a)", "relative_intensity": 0, "raman_active": false, "kinetic_energy": "O 86%", "motion": "stretches Mg–O"}, {"frequency_cm-1": 444, "symmetry": "B1u (∥ c)", "relative_intensity": 0, "raman_active": false, "kinetic_energy": "O 90%", "motion": "stretches Mg–O"}, {"frequency_cm-1": 445, "symmetry": "B2g", "relative_intensity": null, "raman_active": true, "kinetic_energy": "O 89%", "motion": "stretches Mg–O"}, {"frequency_cm-1": 447, "symmetry": "B1g", "relative_intensity": null, "raman_active": true, "kinetic_energy": "O 89%", "motion": "stretches Mg–O"}, {"frequency_cm-1": 447, "symmetry": "B2u (∥ b)", "relative_intensity": 1, "raman_active": false, "kinetic_energy": "O 88%", "motion": "stretches Mg–O"}, {"frequency_cm-1": 450, "symmetry": "Ag", "relative_intensity": null, "raman_active": true, "kinetic_energy": "O 96%"}, {"frequency_cm-1": 453, "symmetry": "B1u (∥ c)", "relative_intensity": 1, "raman_active": false, "kinetic_energy": "O 85%", "motion": "stretches Mg–O"}, {"frequency_cm-1": 453, "symmetry": "Au", "relative_intensity": null, "raman_active": false, "kinetic_energy": "O 92%", "motion": "stretches Mg–O"}, {"frequency_cm-1": 455, "symmetry": "Ag", "relative_intensity": null, "raman_active": true, "kinetic_energy": "O 99%"}, {"frequency_cm-1": 458, "symmetry": "B2u (∥ b)", "relative_intensity": 0, "raman_active": false, "kinetic_energy": "O 90%", "motion": "stretches Mg–O"}, {"frequency_cm-1": 467, "symmetry": "B3u (∥ a)", "relative_intensity": 0, "raman_active": false, "kinetic_energy": "O 94%", "motion": "stretches Mg–O"}, {"frequency_cm-1": 488, "symmetry": "B3u (∥ a)", "relative_intensity": 0, "raman_active": false, "kinetic_energy": "O 98%", "motion": "stretches Mg–O"}, {"frequency_cm-1": 489, "symmetry": "B3g", "relative_intensity": null, "raman_active": true, "kinetic_energy": "O 98%", "motion": "stretches Mg–O"}, {"frequency_cm-1": 493, "symmetry": "B2g", "relative_intensity": null, "raman_active": true, "kinetic_energy": "O 99%", "motion": "stretches Mg–O"}, {"frequency_cm-1": 494, "symmetry": "B1g", "relative_intensity": null, "raman_active": true, "kinetic_energy": "O 99%", "motion": "stretches Mg–O"}, {"frequency_cm-1": 494, "symmetry": "B2u (∥ b)", "relative_intensity": 2, "raman_active": false, "kinetic_energy": "O 96%"}, {"frequency_cm-1": 496, "symmetry": "B3g", "relative_intensity": null, "raman_active": true, "kinetic_energy": "O 99%", "motion": "stretches Mg–O"}, {"frequency_cm-1": 501, "symmetry": "B1u (∥ c)", "relative_intensity": 1, "raman_active": false, "kinetic_energy": "O 92%", "motion": "stretches Mg–O"}, {"frequency_cm-1": 511, "symmetry": "B3u (∥ a)", "relative_intensity": 2, "raman_active": false, "kinetic_energy": "O 95%"}, {"frequency_cm-1": 540, "symmetry": "B1u (∥ c)", "relative_intensity": 2, "raman_active": false, "kinetic_energy": "O 95%"}, {"frequency_cm-1": 542, "symmetry": "B2u (∥ b)", "relative_intensity": 0, "raman_active": false, "kinetic_energy": "O 97%"}, {"frequency_cm-1": 546, "symmetry": "B3u (∥ a)", "relative_intensity": 0, "raman_active": false, "kinetic_energy": "O 99%"}, {"frequency_cm-1": 561, "symmetry": "B2u (∥ b)", "relative_intensity": 0, "raman_active": false, "kinetic_energy": "O 84%", "motion": "stretches Mg–O"}, {"frequency_cm-1": 573, "symmetry": "B1u (∥ c)", "relative_intensity": 0, "raman_active": false, "kinetic_energy": "O 79%, Mg 19%"}, {"frequency_cm-1": 582, "symmetry": "B3g", "relative_intensity": null, "raman_active": true, "kinetic_energy": "O 70%, Mg 30%", "motion": "stretches Mg–O"}, {"frequency_cm-1": 595, "symmetry": "Ag", "relative_intensity": null, "raman_active": true, "kinetic_energy": "O 78%, Mg 22%"}, {"frequency_cm-1": 602, "symmetry": "B1u (∥ c)", "relative_intensity": 0, "raman_active": false, "kinetic_energy": "O 74%, Mg 24%"}, {"frequency_cm-1": 609, "symmetry": "B2u (∥ b)", "relative_intensity": 0, "raman_active": false, "kinetic_energy": "O 70%, Mg 30%"}, {"frequency_cm-1": 619, "symmetry": "Ag", "relative_intensity": null, "raman_active": true, "kinetic_energy": "O 71%, Mg 29%"}, {"frequency_cm-1": 630, "symmetry": "Ag", "relative_intensity": null, "raman_active": true, "kinetic_energy": "O 73%, Mg 27%"}]}, "ground_state": {"method": "r²SCAN+U", "program": "dft", "energy_above_hull_meV_per_atom": 7, "magnetic_order": "antiferromagnetic"}, "notes_on_the_results": {"notes": ["The second strongest line, at 395 cm⁻¹, is 85% as strong as the strongest, so a small error could make them change places.", "The Born charges, as means over directions and each element's atoms, are 2.00 for Mg, 1.90 for Ni, 2.27 for Mn and −2.01 for O. A line's dipole needn't follow from the mean Born charges, since their principal values run from −2.56 to −1.67 for O.", "The remaining notes are on the crystal's structure and ground state.", "The lowest calculated mixture of competing phases rests on the fitted energy of Ni, with which that metal's compounds are usually off by 0.1 eV for each of its atoms, and seldom by over 0.3. Alloys and other metal-rich compounds of Ni are left out in r²SCAN+U, and one of them might lower the mixture."]}, "run_times": {"this_property": ["r²SCAN+U finite-difference Γ-point phonons with their ground state (64 atoms, 36 k-points, spin-polarised): 36 min on 16 vCPUs (Intel Xeon).", "r²SCAN+U single point with Berry-phase polarisation, 49 runs (64 atoms, 4×4×4 k-mesh, spin-polarised): 25 s to 7.8 min each on 16 vCPUs, summing to 2.2 h.", "HSE06 single point (64 atoms, 3×3×3 k-mesh, spin-polarised): 3.2 min on 16 vCPUs (Intel Xeon).", "HSE06 DFPT permittivity and Born charges with their ground state (64 atoms, 3×3×3 k-mesh, further k-points of its own for the field's response, spin-polarised): 30 min on 32 vCPUs (Intel Xeon).", "Together these used 62 vCPU-hours."]}}